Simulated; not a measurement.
{"formula": "PbS", "space_group": "Fm-3m", "property": "doping limits", "method": {"name": "r²SCAN+rVV10 supercells of the charged native defects, at one k-point, corrected for their size, and set against HSE06's band edges, with the energies of some that come near setting a limit from a larger supercell of 128 atoms", "program": "VASP 6.6.1, with our DFT code for the band edges and the permittivity, and pydefect 0.10.1 for the correction", "known_error": "Where two crystals' limits differed by 0.75 eV or more, the one with the lower value had reached the higher measured carrier density in 26 of 26 p-type pairs, mostly against three oxides, and 36 of 47 n-type ones, and in wide gaps the limits can be too hopeful by 0.7 eV or more."}, "notes": ["A limit is the Fermi level at which the first of these native defects costs nothing, and says nothing of whether a dopant dissolves or is shallow.", "The remaining notes are on the crystal's structure and ground state.", "The ground state's two gaps alone don't show whether spin–orbit coupling has inverted the bands.", "Without spin–orbit coupling, the gap in r²SCAN+rVV10 of a compound of Pb, Bi or Po can be far wider than the real one, as it is in PbTe and Bi₂Te₃.", "With spin–orbit coupling a gap in r²SCAN+rVV10 is usually too narrow, unless the bands are inverted, so it needn't be nearer the real one than the gap without."], "values": {"host_band_gap_eV": 0.81, "p_type_limit_above_valence_band_eV": -0.64, "n_type_limit_below_conduction_band_eV": -0.25, "growth_for_these_limits": "the best for each doping"}, "structure": {"cell": {"a": 5.941}, "sites": [["Pb", "4a", 0, 0, 0], ["S", "4b", 0.5, 0.5, 0.5]], "relaxed_in": "r²SCAN+rVV10", "starting_structure": "a measured one from the Crystallography Open Database"}, "ground_state": {"method": "r²SCAN+rVV10", "program": "our DFT code", "energy_above_hull_meV_per_atom": 0, "magnetic_order": "none"}, "notes_on_the_results": {"notes": ["The limits are from vacancies of Pb and S; interstitial Pb and S; the antisites S on Pb and Pb on S. Net charges are in brackets, with any spin. With its electrons paired, each is taken at its usual charges. Unpaired electrons are tried where one of those states has a level for them. A listed state needn't be the defect's stable one anywhere in the gap, and at a high charge may include carriers that the host traps beside it. The supercell has 54 atoms, and its images lie 12.6 Å apart. There, at one mean-value k-point, away from Γ, VASP relaxed 14 defect structures with PBEsol, and then, with r²SCAN+rVV10, each defect's best at each charge that it held. A relaxation stops, often at its first step in the second functional, once it is predicted to gain under 4 meV more in the first or 8 meV in the second, and that gain is counted. One that runs out of steps may have up to 50 meV left. The size correction (after Kumagai and Oba) uses a static permittivity of over 200.", "Aligned by the mean electrostatic potential, HSE06's valence-band top lies 0.16 eV below r²SCAN+rVV10's, and its conduction-band bottom 0.06 eV above r²SCAN+rVV10's, whose gap is 0.59 eV with the supercell's settings. These values leave out spin–orbit coupling, which narrows the ground state's gap by 0.48 eV. The chemical potentials are bounded by the crystal's competing phases, calculated in our DFT code with r²SCAN+rVV10 at 0 K. Any lower form of its own formula is ignored.", "With r²SCAN+rVV10, VASP also relaxed the defects that come within 0.2 eV of setting a limit in a larger supercell, of 128 atoms whose images lie 16.8 Å apart, and corrected them likewise. That changed their energies by −0.29 eV for the S vacancy (2+), +0.47 eV for S on Pb (2+) and +0.09 eV for the Pb vacancy (2−). The results include those changes, while the structures and the other defects' energies are the first cell's. The first cell alone gave a p-type limit of −0.75 eV and an n-type limit of −0.21 eV. In our tests, doubling the cell once more moved such defects' pinning levels by 0.03 eV on average, either way, and by 0.16 at most.", "p-type limit: −0.64 eV, counted from the valence-band top into the gap, and so inside the band. Only with the Fermi level there would the S vacancy (2+) cost nothing. This is in the growth that favours p-type doping most, with chemical potentials, counted from the elements at 0 K, of −1.34 eV for Pb and 0.00 eV for S, in equilibrium with elemental S.", "In that growth, with the Fermi level at the valence-band top, the formation energies, in the order in which the donors would pin it, are 1.27 eV for the S vacancy (2+), 1.83 eV for S on Pb (2+), 1.16 eV for S on Pb (+, spin 1/2), 2.81 eV for interstitial Pb (2+) and 3.74 eV for interstitial Pb (+, spin 1/2). Where a defect costs more at a greater charge, by these energies it never takes that charge with the Fermi level in the gap. Around the S vacancy (2+), its 6 nearest Pb (at first 2.97 Å away) move about 0.15 Å outwards.", "n-type limit: −0.25 eV, counted from the conduction-band bottom into the gap, and so inside the band. Only with the Fermi level there would the Pb vacancy (2−) cost nothing. By HSE06's edges that is too near the edge to tell whether n-type doping is hindered. This is in the growth that favours n-type doping most, with chemical potentials, counted from the elements at 0 K, of 0.00 eV for Pb and −1.34 eV for S, in equilibrium with elemental Pb.", "In that growth, with the Fermi level at the conduction-band bottom, the formation energies, in the order in which the acceptors would pin it, are 0.51 eV for the Pb vacancy (2−), 1.77 eV for Pb on S (2−), 3.01 eV for interstitial S (2−) and 1.82 eV for Pb on S (−, spin 1/2). Around the Pb vacancy (2−), its 6 nearest S (at first 2.97 Å away) move about 0.05 Å outwards.", "Interstitial Pb (4+) and interstitial Pb (3+) are left out, since each doesn't hold that charge here, and takes electrons from the valence band or from distant atoms. The S vacancy (2−), the S vacancy (−) and interstitial S (−) are left out, since each doesn't hold that charge here, and gives electrons to the conduction band or to distant atoms. Whether a defect holds a charge was tested only in PBEsol or r²SCAN, so a state that is left out might be held with the Fermi level between r²SCAN's band edge and HSE06's. Both limits lie beyond r²SCAN's own band edges, so such a state could pin the Fermi level sooner. A hole or an electron in a wide orbital that is made of a band's own states is taken to move with that band's edge from r²SCAN to HSE06. The formation energies above include that change, which is 0.06 eV for interstitial Pb (+, spin 1/2), 0.31 eV for S on Pb (2+), 0.16 eV for S on Pb (+, spin 1/2) and 0.11 eV for Pb on S (2−)."]}, "run_times": {"this_property": ["Our DFT code, r²SCAN single point, 2 runs (2 atoms): 3 s (6×6×6 k-mesh) and 3 s (9×9×9 k-mesh) on 4 vCPUs.", "Our DFT code, r²SCAN single point with band energies, 3 runs (2 atoms): from 2 s (432 k-points, bands at 12 k-points) to 4 s (7×7×7 k-mesh, bands at 4 k-points) on 4 vCPUs (AMD EPYC), summing to 10 s.", "Our DFT code, HSE06 single point with band energies (2 atoms, 7×7×7 k-mesh, bands at 1 k-point): 10 s on 16 vCPUs (AMD EPYC).", "Our DFT code, r²SCAN DFPT Γ-point phonons, permittivity and Born charges with their ground state (2 atoms, 9×9×9 k-mesh, 9×9×9 k-mesh for the density and further k-points of its own for the field's response): 24 s on 4 vCPUs (AMD EPYC).", "Our DFT code, r²SCAN DFPT Γ-point phonons with their ground state (2 atoms, 14×14×14 k-mesh): 8 s on 16 vCPUs (AMD EPYC).", "pydefect, finite-size charge corrections, 26 runs: 1 to 3 s each on 4 vCPUs (AMD EPYC), summing to 51 s.", "Its runs, timed or not, include those on the perfect crystal, and any on an element, but not those behind its hull of competing phases."]}}